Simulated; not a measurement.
{"formula": "Ge2SeS", "space_group": "P2_1/m", "property": "core-level binding energy in X-ray photoemission", "of": {"line": "Ge 3d5/2"}, "method": {"name": "HSE06 without the valence electrons' spin–orbit coupling, with a core electron taken out of one atom in a supercell of 48 atoms, and the valence electrons relaxed (ΔSCF)", "program": "dft", "known_error": "In our tests without moments, this calculation in HSE06 put 15 measured lines of elements past Ti too low by 0.4 to 2.8 eV, so only differences between one element's crystals should be set against measurements."}, "notes": ["The hole leaves the supercell charged. The DFT code adds 0.17 eV for its periodic images, with the electrons' permittivity of 11.4 to 12.4 that it gives in r²SCAN.", "Counted from the valence band's top, an energy tells as much of that top as of the atom's charge, and a spectrum that is counted from the Fermi level would lie higher.", "The sites of Ge are numbered as the structure lists them, and a value without a site is the mean over its atoms.", "The energies are the calculation's own, with no measured line to set their scale. In the supercell, the DFT code's search for a lower state of the electrons was off. Satellites, vibrations and surfaces are left out.", "The remaining notes are on the crystal's structure and ground state.", "The gap in r²SCAN+rVV10 is typically 20 to 30% too narrow, by our tests."], "structure": {"cell": {"a": 4.499, "b": 3.708, "c": 10.725, "beta": 90.54}, "sites": [["Ge", "2e", 0.1103, 0.25, 0.3669], ["Ge", "2e", 0.3631, 0.25, 0.8847], ["Se", "2e", 0.5082, 0.25, 0.6536], ["S", "2e", 0.9856, 0.25, 0.1462]], "relaxed_in": "r²SCAN+rVV10", "starting_structure": "an ordered model of a disordered alloy, made by putting other elements into a structure from the Materials Project or the Crystallography Open Database and relaxing it with the learned potential PET-OMat"}, "values": {"binding_energy_from_the_valence_band_top_eV": 29.32, "binding_energy_from_the_valence_band_top_by_site_eV": {"Ge1": 29.25, "Ge2": 29.4}, "counted_from": "the valence band's top"}, "ground_state": {"method": "r²SCAN+rVV10", "program": "dft", "energy_above_hull_meV_per_atom": 30, "magnetic_order": "none"}, "notes_on_the_results": {"notes": ["The same calculation in plain r²SCAN gives a mean of 30.25 eV. Part of that difference is the core's own, and alike in all of the element's crystals."]}, "run_times": {"this_property": ["HSE06 single point (8 atoms, 48 k-points): 18 s on 16 vCPUs (AMD EPYC).", "r²SCAN DFPT permittivity and Born charges with their ground state (8 atoms, 100 k-points, 480-point k-mesh for the density and further k-points of its own for the field's response): 68 s on 16 vCPUs (AMD EPYC).", "pydefect, image-charge correction: 2 s on 4 vCPUs (AMD EPYC).", "HSE06 ΔSCF core-level binding energy from a ground state and a spin-polarised core-hole run, 2 runs (48 atoms, 8 k-points): 35 to 39 min each on 32 vCPUs (AMD EPYC).", "r²SCAN+rVV10 single point (8 atoms, 48 k-points): 6 s on 4 vCPUs (AMD EPYC).", "r²SCAN single point (8 atoms, 48 k-points): 7 s on 4 vCPUs (AMD EPYC).", "r²SCAN ΔSCF core-level binding energy from a ground state and a spin-polarised core-hole run, 2 runs (48 atoms, 8 k-points): 83 s to 1.7 min each on 16 vCPUs (AMD EPYC).", "Together these used 40 vCPU-hours."]}}